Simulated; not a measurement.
{"formula": "Y2O(CN2)2", "space_group": "C2/c", "property": "refractive index and optical absorption", "method": {"name": "r²SCAN by independent particles, moved to HSE06's gap, without excitons, local fields, phonons or spin–orbit coupling", "program": "dft", "known_error": "In our tests on 54 crystals with direct gaps over 1.2 eV, it missed the refractive index measured below the gap by 3% on average, while Abbe numbers were about a quarter too high, and absorption near the edge was often only half the measured."}, "notes": ["Local fields, which are strong in a molecule or a molecular ion, would lower the index most along its bonds, and can halve the birefringence, though they hardly changed a carbonate's.", "Coordinates of k are in the reciprocal axes of the conventional cell.", "The remaining notes are on the crystal's structure and ground state.", "The gap in r²SCAN is typically 20 to 30% too narrow, by our tests."], "values": {"refractive_index_at_long_wavelengths": 2.08, "electronic_permittivity": 4.33, "refractive_index_at_589_nm": 2.13, "refractive_index_at_589_nm_by_polarisation": {"at 30° from a": 1.91, "along b": 2.11, "at 44° from c": 2.34}, "birefringence_at_long_wavelengths": 0.392, "birefringence_at_589_nm": 0.428, "abbe_number": 32, "onset_of_direct_absorption_at_1_per_μm_eV": 4.99, "onset_above_band_gap_eV": 0.25, "onset_of_direct_absorption_at_10_per_μm_eV": 5.28, "direct_absorption_at_589_nm_per_μm": 0, "efficiency_of_an_ideal_solar_cell_0.5_μm_thick_by_direct_absorption_percent": 0.0}, "structure": {"cell": {"a": 12.813, "b": 5.879, "c": 5.833, "beta": 104.06}, "sites": [["Y", "8f", 0.0994, 0.2126, 0.0754], ["C", "8f", 0.1537, 0.2782, 0.6091], ["O", "4e", 0, 0.9694, 0.25], ["N", "8f", 0.0927, 0.3904, 0.4553], ["N", "8f", 0.2096, 0.1583, 0.7619]], "relaxed_in": "r²SCAN", "starting_structure": "a guess, made by putting other elements into another crystal's structure, and relaxing or resizing it with learned potentials"}, "ground_state": {"method": "r²SCAN", "program": "dft", "energy_above_hull_meV_per_atom": 46, "magnetic_order": "none"}, "notes_on_the_results": {"notes": ["Every transition is moved up by 0.86 eV, which makes the least direct gap 4.93 eV, as in HSE06. The band gap in HSE06 is 4.74 eV, and without phonons nothing is absorbed between the two.", "The transition across r²SCAN's least direct gap, at a point near k = (0.46, 0.42, −0.37), is weak: its Kane energy 2|p|²/m is 0.05 eV, as a mean over polarisations. The first transition at that point whose mean Kane energy is 1 eV or more lies 1.15 eV higher.", "Some polarisation reaches 1 per μm at 4.96 eV, and at 5.06 eV all of them do, a spread of 0.09 eV. The first polarisation lies at 41° from a and the last at 38° from a, 79° apart.", "Up to 12 eV, the mean ε₂, smoothed by 0.1 eV, has a peak of 6.3 at 7.6 eV.", "The onsets share the error of HSE06's gap. In our tests on crystals other than halides to which it gave 4 to 6 eV, HSE06 missed 14 measured band gaps by 0.4 eV on average, nearly always too narrow, and 28 edges of absorption by as much, either way."]}, "run_times": {"this_property": ["HSE06 single point with band energies (18 atoms, 30 k-points, bands at 8 k-points): 14 s on 16 vCPUs (AMD EPYC).", "r²SCAN single point with independent-particle optics (18 atoms, 80 k-points, 40-point k-mesh for the optics, 125 bands, k·p interpolation between the k-points): 56 s on 4 vCPUs (AMD EPYC).", "r²SCAN single point with independent-particle optics (18 atoms, 80 k-points, 1 k-point for the optics, 50 empty bands): 16 s on 4 vCPUs (AMD EPYC).", "Together these used 8.5 vCPU-minutes."]}}